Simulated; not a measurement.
{"property": "how strain changes a hop's barrier", "host": "anatase TiO2", "formula": "TiO2", "defect": "an interstitial Hf", "symbol": "Hf_i", "method": "Plane-wave PAW DFT, in a supercell of 162 sites with one k-point away from Γ, Gaussian smearing of 0.01 eV and no symmetry, at 0 K and without vibrations, dispersion or spin–orbit coupling. The starts are the lowest form and the highest saddle of the lowest path for long-range travel that a search with elastic bands had found in r²SCAN, without strain and with an older build. r²SCAN relaxed the atoms to 0.005 eV/Å without strain, and to 0.01 at each strain of the series. The saddle, to twice those forces, came from a minimum-mode search that tested its curvature and order once but not its ends, and was mostly followed by relaxations across that mode and our own Newton steps along it. HSE06 and PBEsol each moved the atoms again, without strain. Each method has its own lattice and elastic constants, and its cutoff's middle is 570 eV in r²SCAN, 510 eV in HSE06 and 510 eV in PBEsol. Each relaxed cell was searched for lower electronic states. A strained one starts from the unstrained structure and magnetic order, so another form may come lower under strain. Dipoles come from the stress less the perfect supercell's, averaged over the defect's own symmetry. Charged formation energies have Kumagai and Oba's correction, with r²SCAN's static permittivity and its slope in the strain. Their dipoles take the band edge's own slope, in place of the program's estimated offset. A barrier is a plain difference of energies.", "known_error": "This kind missed its check against measurements. The main methods missed five measured migration volumes, all small, by 93% of their mean size on average. Only one was in a host with a gap, germanium, where r²SCAN has the right sign but over twice the size. No saddle's anisotropy was checked. A migration volume can depend on the supercell's size, mostly in oxides and Ge. In r²SCAN a larger supercell changed 13 of 77 migration volumes by over 10% and 0.5 Å³, with a median of 19% among those. Ten of them were among the 32 in oxides, and two among the five in Ge.", "definitions": "Strain and stress are positive in tension. The conventional cell's a lies along x and its b in the plane of x and y, and tensors are listed as xx, yy, zz, yz, xz and xy. The elastic dipole is minus the formation energy's slope in the strain, with the atoms' chemical potentials fixed. The relaxation volume is that energy's slope in the pressure, where 1 Å³ is 6.24 meV/GPa. It's the crystal's change of volume at a fixed number of sites. An atom's listed neighbours are only its nearest, and may leave out bonds that are over about a tenth longer. A charged defect's values depend on where its electrons go, and have the Fermi level tied to the valence band's top unless they name the conduction band. Where a strain splits either edge, dipoles and slopes take its mean. The barrier is the saddle's energy over the lowest form's, which needn't lie beside it, and leaves out the defect's formation. The migration dipole is the saddle's less the mean over the lowest form's orientations, and a positive migration volume means that pressure raises the barrier. Under biaxial strain the crystal is a film on the named plane with a free face, and under uniaxial stress a bar along the named direction with free sides, both by linear elasticity. Slopes are for the printed orientation under each equivalent plane or direction. The series takes at each sign the one that lowers the energy most, as if the defect could turn, and does so for the form and the saddle separately, so it gives the easiest copy of this hop, which needn't be enough for long-range travel. The barrier's slopes hold only while a strain splits the lowest form's orientations by less than kT.", "notes": ["This host's static permittivity grows quickly under tension, and its inverse is extrapolated linearly, so charged states' values there are less sure.", "In its lowest form the added Hf has taken a site of Ti, and the atom between the sites is the Ti that it ousted.", "This charge needn't be the stable one at a given Fermi level."], "host_crystal": {"space_group": "I4_1/amd", "a_b_c_Å": {"r²SCAN": [3.777, 3.777, 9.581], "HSE06": [3.759, 3.759, 9.586], "PBEsol": [3.77, 3.77, 9.553]}, "volume_per_atom_Å3": {"r²SCAN": 11.39, "HSE06": 11.29, "PBEsol": 11.31}, "bulk_modulus_GPa": {"r²SCAN": 189, "HSE06": 201, "PBEsol": 181}, "elastic_constants_in_r²SCAN_GPa": {"C11": 363, "C12": 159, "C13": 152, "C33": 209, "C44": 51, "C66": 65}, "band_gap_eV": {"r²SCAN": 2.52, "HSE06": 3.71, "PBEsol": 2.1}, "gap_under_pressure_meV_per_GPa": {"r²SCAN": -3.4, "HSE06": -1.3, "PBEsol": -7.5}}, "lowest_form": {"charge": 4, "net_spin_μB": 0, "structure_in_r²SCAN": {"point_group_within_0.1_Å": "m", "in_words": "One Hf has 6 O at 1.96 to 2.18 Å, and lies 0.16 Å from a site of Ti, which in the perfect crystal has 6 neighbours at a mean 1.95 Å. One Ti lies between the sites, with 5 O at 1.84 to 1.90 Å. The host's other largest moves are O by 0.64 Å.", "nearest_atoms_Å": ["Hf -1.04 0.00 -1.06", "Ti 1.04 0.00 1.06", "O 1.05 0.00 -0.79", "O 1.02 -1.76 1.70", "O 1.02 1.75 1.71", "O 2.93 -0.01 1.09", "O -0.86 0.00 1.11", "O -2.94 -0.01 -1.53", "O -0.77 -0.01 -3.03", "O -1.00 1.96 -0.52", "O -0.98 -1.97 -0.53"]}, "Bader_charges_and_volumes_in_r²SCAN": "Hf +2.71 e and 10.0 Å³; Ti +2.25 e and 7.0 Å³; the perfect host's O -1.19 e and 13.6 Å³; the perfect host's Ti +2.37 e and 6.9 Å³", "elastic_dipole_eV": {"r²SCAN": [37.9, 36.3, 26.6, 0.0, 2.4, 0.0], "HSE06": [39.5, 37.9, 28.4, 0.0, 2.7, 0.0], "PBEsol": [36.2, 35.1, 25.7, 0.0, 2.3, 0.0]}, "relaxation_volume_Å3": {"r²SCAN": 25.6, "HSE06": 25.8, "PBEsol": 25.4}, "relaxation_volume_with_the_Fermi_level_at_the_conduction_band_Å3": {"r²SCAN": 23.4, "HSE06": 25.0, "PBEsol": 20.5}}, "saddle": {"charge": 4, "net_spin_μB": 0, "structure_in_r²SCAN": {"point_group_within_0.1_Å": "2/m", "in_words": "One Hf lies between the sites, with 6 O at 1.98 to 2.09 Å and 4 Ti at 2.78 to 2.79 Å. The host's other largest moves are Ti by 0.36 Å, Ti by 0.36 Å, Ti by 0.35 Å and Ti by 0.35 Å.", "nearest_atoms_Å": ["Hf 0.00 0.00 0.00", "O 0.00 -1.13 1.62", "O 0.00 1.13 -1.62", "O 1.72 -0.93 -0.74", "O 1.72 0.93 0.75", "O -1.72 0.93 0.74", "O -1.72 -0.93 -0.75", "Ti 2.16 1.12 -1.33", "Ti -2.16 -1.12 1.33", "Ti 2.17 -1.11 1.34", "Ti -2.17 1.11 -1.34"]}, "Bader_charges_and_volumes_in_r²SCAN": "Hf +2.61 e and 9.6 Å³", "elastic_dipole_eV": {"r²SCAN": [42.8, 24.2, 23.9, -1.8, 0.0, 0.0], "HSE06": [44.7, 26.1, 24.8, -2.0, 0.0, 0.0], "PBEsol": [41.0, 23.3, 23.2, -1.6, 0.0, 0.0]}, "relaxation_volume_Å3": {"r²SCAN": 23.0, "HSE06": 23.1, "PBEsol": 22.9}, "relaxation_volume_with_the_Fermi_level_at_the_conduction_band_Å3": {"r²SCAN": 20.8, "HSE06": 22.2, "PBEsol": 18.1}}, "hop": {"largest_moves_between_its_ends": "Hf by (0.0, -1.9, -1.2) Å", "barrier_eV": {"r²SCAN": 2.03, "HSE06": 2.12, "PBEsol": 1.89}, "migration_dipole_eV": {"r²SCAN": [5.8, -12.9, -2.7, -1.8, 0.0, 0.0], "HSE06": [6.0, -12.6, -3.6, -2.0, 0.0, 0.0], "PBEsol": [5.3, -12.3, -2.5, -1.6, 0.0, 0.0]}, "migration_volume_Å3": {"r²SCAN": -2.6, "HSE06": -2.8, "PBEsol": -2.5}, "slopes_of_the_barrier": {"meV_per_%_of_biaxial_strain": {"(0 0 1)": {"r²SCAN": 31, "HSE06": 17, "PBEsol": 31}}, "meV_per_%_of_strain_under_uniaxial_stress": {"[1 0 0]": {"r²SCAN": -98, "HSE06": -105, "PBEsol": -90}, "[0 1 0]": {"r²SCAN": 124, "HSE06": 119, "PBEsol": 116}}}, "classical_rates_with_an_assumed_prefactor_of_1e13_per_s": {"at_400_°C": {"log10_of_hops_per_s": {"r²SCAN": -2.2, "HSE06": -2.9, "PBEsol": -1.2}, "factor_at_1_GPa_of_pressure": {"r²SCAN": 1.3, "HSE06": 1.3, "PBEsol": 1.3}, "range_of_the_methods_in_decades": 1.7}}}, "agreement_of_the_methods": "Each of the defect's volumes and slopes has 3 methods. Of the 8 that aren't close to zero, they agree on every sign, and their range is a median 13% of the largest size.", "series_in_r²SCAN": {"hydrostatic_pressure": {"volume_change_%": [-1.5, 0.0, 1.5], "pressure_GPa": [2.9, 0.0, -2.78], "lowest_form": {"mean_distance_from_Hf_to_its_6_nearest_O_Å": [2.046, 2.053, 2.06]}, "saddle": {"mean_distance_from_Hf_to_its_6_nearest_O_Å": [2.048, 2.053, 2.057]}, "barrier_eV": [1.983, 2.028, 2.073]}, "biaxial_strain_on_(0 0 1)": {"strain_%": [-2.0, -1.0, 0.0, 1.0, 2.0], "stress_GPa": [-5.89, -2.97, 0.0, 3.04, 6.17], "volume_change_per_unit_strain": 0.54, "lowest_form": {"mean_distance_from_Hf_to_its_6_nearest_O_Å": [2.044, 2.048, 2.053, 2.059, 2.065]}, "saddle": {"mean_distance_from_Hf_to_its_6_nearest_O_Å": [2.046, 2.049, 2.053, 2.056, 2.059]}, "barrier_eV": [1.954, 1.993, 2.028, 2.055, 2.071]}, "uniaxial_stress_along_[1 0 0]_unless_another_is_named": {"strain_%": [-1.0, 0.0, 1.0], "stress_GPa": [-2.46, 0.0, 2.42], "volume_change_per_unit_strain": 0.22, "lowest_form": {"direction": ["[0 1 0]", null, "[1 0 0]"], "mean_distance_from_Hf_to_its_6_nearest_O_Å": [2.052, 2.053, 2.056]}, "saddle": {"direction": ["[0 1 0]", null, "[1 0 0]"], "mean_distance_from_Hf_to_its_6_nearest_O_Å": [2.054, 2.053, 2.057]}, "barrier_eV": [1.902, 2.028, 1.942]}}, "run_times": ["r²SCAN relaxation and search for lower states of the perfect supercell, in the DFT code (162 atoms): 199 s on 8 vCPUs (AMD EPYC).", "r²SCAN relaxation and search for lower states, in the DFT code (163 atoms): 1,322 s on 8 vCPUs (Intel Xeon).", "r²SCAN relaxations and searches for lower states under strain of the perfect supercell, in the DFT code, 4 runs (162 atoms): 384 to 749 s each on 8 vCPUs (AMD EPYC).", "r²SCAN relaxations and searches for lower states under strain, in the DFT code (163 atoms): 2,013 s on 8 vCPUs (AMD EPYC).", "r²SCAN saddle search and search for lower states, in the DFT code (163 atoms): 4,261 s on 8 vCPUs (Intel Xeon).", "r²SCAN saddle searches and searches for lower states under strain, in the DFT code (163 atoms): 3,355 s on 8 vCPUs (AMD EPYC 9755).", "HSE06 relaxation and search for lower states of the perfect supercell, in the DFT code (162 atoms): 39 s on one H200.", "HSE06 relaxation and search for lower states, in the DFT code (163 atoms): 40 s on one H100.", "HSE06 saddle search and search for lower states, in the DFT code (163 atoms): 41 s on one H100.", "PBEsol relaxation and search for lower states of the perfect supercell, in the DFT code (162 atoms): 100 s on 8 vCPUs (AMD EPYC).", "PBEsol relaxation and search for lower states, in the DFT code (163 atoms): 165 s on 8 vCPUs (AMD EPYC).", "PBEsol saddle search and search for lower states, in the DFT code (163 atoms): 160 s on 8 vCPUs (AMD EPYC 9755)."]}